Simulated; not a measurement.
{"formula": "V2WMn", "space_group": "P4/mmm", "property": "Bader charges", "method": {"name": "r²SCAN, with Bader's analysis of the density", "program": "our DFT code", "known_error": "In our tests on over 100 crystals, our DFT code's and VASP's mean charges of an element differed by 0.01 e in the median, and by about 0.3 e at most, in perchlorates, where our DFT code's match a calculation with all the electrons."}, "notes": ["A Bader charge is not an oxidation state: in a salt it's usually smaller, and in an alloy it also counts how the atoms share the space.", "Our own script averages the atoms' charges, and gives any maximum of the density on a bond between two like atoms of a non-metal or metalloid to those atoms.", "Electrons between the atoms, as in an electride, count as an atom's unless the density has a maximum there.", "The values leave out spin–orbit coupling.", "The remaining notes are on the crystal's structure and ground state.", "r²SCAN can give a metal moments that are too large, or that the real one lacks, and can choose the wrong order."], "structure": {"cell": {"a": 3.031, "c": 6.066}, "sites": [["V", "2g", 0, 0, 0.2534], ["W", "1c", 0.5, 0.5, 0], ["Mn", "1d", 0.5, 0.5, 0.5]], "relaxed_in": "r²SCAN", "starting_structure": "a calculated one from the Alexandria database"}, "values": {"mean_charges_e": {"V": 0.67, "W": -0.87, "Mn": -0.46}, "mean_basin_volumes_Å3": {"V": 11.0, "W": 19.1, "Mn": 14.7}}, "ground_state": {"method": "r²SCAN", "program": "our DFT code", "energy_above_hull_meV_per_atom": 49, "magnetic_order": "antiferromagnetic"}, "run_times": {"this_property": ["Our DFT code, r²SCAN single point with Bader charges (8 atoms, 768 k-points, spin-polarised): 61 s on 4 vCPUs (Intel Xeon)."]}}